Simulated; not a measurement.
{"material": "amorphous Zr₀.₉Ga₀.₁O₁.₉₅ on GaP", "family": "amorphous insulators on silicon, germanium and other cubic channels", "design": {"channel": "GaP", "host": "Zr", "guest": "Ga", "share": 0.1, "nitrogen": 0}, "what": "one periodic stack of partly crystallised Zr₀.₉Ga₀.₁O₁.₉₅ and GaP(001), with two interfaces", "formula": "Ga52Zr36O90P40", "method": "A stack is periodic, with two abrupt interfaces on GaP(001), and has no native oxide, interlayer, hydrogen or fixed charge. Both of the channel's faces end in Ga. The insulator has just enough extra anions to take the electrons of the faces' cut bonds. The insulator was melted and quenched between the faces by the learned potential PET-MAD, with every mass set to 25 u, under restraints that keep the channel whole, its back bonds free of anions, the anions apart and the film unpolarised. Then r²SCAN relaxed it for up to about eight steps at one k-point, with the channel's inner planes held, and lined up the two sides by the potentials at their atoms. The insulator's edges are medians over 6 cells of the glass alone, which PET-MAD quenched and r²SCAN relaxed. They are from PBE0 with 1/ε∞ of exact exchange, in one snapshot of PET-MAD's zero-point and 300 K vibrations. The channel's edges are HSE06's at r²SCAN's lattice, with the valence edge raised as spin–orbit coupling raises r²SCAN's. The code is our DFT code, but for the channel's lattice and spin–orbit shift and the glass's ε∞, which are VASP's.", "check_against_measurements": {"summary": "This method failed its check, against internal photoemission from one group on 12 channels and photoemission from seven groups on silicon. Between channels, a change in the insulator's conduction edge over the channel's valence edge was 0.68 eV off (root mean square), where 0.5 was allowed and predicting no change gives 0.70. A change of insulator was 0.69 eV off for electrons, against 0.64, and 0.87 for holes, against 0.92. Without silica, both were about twice as far off as predicting no change. Against internal photoemission, the conduction edges of insulators other than silica lay 0.5 eV too low on silicon, on average, and 0.5 eV too high on germanium. Barriers for holes were 0.7 eV too high on average, and Al₂O₃'s and HfO₂'s on silicon 0.9 to 2.3 eV too high. Nine of the alloy channels weren't compared, SiGe among them. The channel's gap, which the barrier for electrons subtracts, is unchecked, as are the density, the permittivity and the bonds.", "properties": {}}, "caveats": ["The potential feels no long-range field, and it sets where the ions near the interface end up, and so the interface's dipole. Melting eight pairs again in r²SCAN moved their mean barriers by up to 0.7 eV, and the standard errors leave that out.", "A stack has a gap if r²SCAN gives it over 0.3 eV at its one k-point. The others are averaged in, and the mean is unsound if they are the majority.", "By our own rule, a cell is partly crystallised if its cations' strongest Bragg peak is over half a perfect crystal's. Glassy ones have 0.15 to 0.4 of it, and some lie between.", "The hybrid's gaps of these glasses can miss those of real films by about 2 eV either way. Silica's is 9.9 eV against a measured 8.9 (Afanas'ev and Stesmans, 2000)."], "this_stack": {"electron_barrier_ev": 0.803, "hole_barrier_ev": 2.606, "r2scan_gap_at_one_k_point_ev": 2.327}, "mean_of_all_stacks": {"electron_barrier_ev": 0.969, "hole_barrier_ev": 2.44, "percent_with_a_gap": 100.0}, "partly_crystallised": true, "strongest_bragg_peak_of_the_cations": 0.502, "mean_atom_of_the_channel_faces": {"bonds_to_insulator_anions": 2.188, "bonds_to_insulator_cations": 0.062, "bonds_along_the_face": 0.0, "share_with_under_four_bonds": 0.0}, "largest_force_left_ev_angstrom": 0.029, "quench_ps": 13.8, "structure_from_learned_potential": {"lattice_angstrom": [[10.9, 0.0, 0.0], [0.0, 10.9, 0.0], [0.0, 0.0, 29.282]], "sites_fractional": [["Ga", 0.981, 0.9715, 0.4647], ["Ga", 0.2605, 0.2559, 0.4655], ["Ga", 0.9625, 0.4853, 0.4653], ["Ga", 0.2728, 0.7493, 0.4708], ["Ga", 0.5055, 0.0372, 0.4757], ["Ga", 0.7508, 0.2519, 0.4595], ["Ga", 0.4882, 0.4738, 0.4646], ["Ga", 0.7658, 0.7645, 0.4749], ["P", 0.1201, 0.3782, 0.4241], ["P", 0.3697, 0.1191, 0.4189], ["P", 0.123, 0.8572, 0.4214], ["P", 0.3828, 0.6227, 0.4213], ["P", 0.6261, 0.3766, 0.4149], ["P", 0.8789, 0.1196, 0.4195], ["P", 0.6215, 0.8826, 0.4297], ["P", 0.8662, 0.6316, 0.42], ["Ga", 0.002, 0.2495, 0.3735], ["Ga", 0.2447, 0.9915, 0.3742], ["Ga", 0.9977, 0.7459, 0.3723], ["Ga", 0.2485, 0.5013, 0.3742], ["Ga", 0.4959, 0.2468, 0.3723], ["Ga", 0.7451, 0.9975, 0.375], ["Ga", 0.506, 0.7555, 0.3758], ["Ga", 0.7499, 0.5043, 0.3715], ["P", 0.125, 0.125, 0.3257], ["P", 0.375, 0.375, 0.3257], ["P", 0.125, 0.625, 0.3257], ["P", 0.375, 0.875, 0.3257], ["P", 0.625, 0.125, 0.3257], ["P", 0.875, 0.375, 0.3257], ["P", 0.625, 0.625, 0.3257], ["P", 0.875, 0.875, 0.3257], ["Ga", 0.0, 0.0, 0.2792], ["Ga", 0.25, 0.25, 0.2792], ["Ga", 0.0, 0.5, 0.2792], ["Ga", 0.25, 0.75, 0.2792], ["Ga", 0.5, 0.0, 0.2792], ["Ga", 0.75, 0.25, 0.2792], ["Ga", 0.5, 0.5, 0.2792], ["Ga", 0.75, 0.75, 0.2792], ["P", 0.125, 0.375, 0.2327], ["P", 0.375, 0.125, 0.2327], ["P", 0.125, 0.875, 0.2327], ["P", 0.375, 0.625, 0.2327], ["P", 0.625, 0.375, 0.2327], ["P", 0.875, 0.125, 0.2327], ["P", 0.625, 0.875, 0.2327], ["P", 0.875, 0.625, 0.2327], ["Ga", 0.0, 0.25, 0.1861], ["Ga", 0.25, 0.0, 0.1861], ["Ga", 0.0, 0.75, 0.1861], ["Ga", 0.25, 0.5, 0.1861], ["Ga", 0.5, 0.25, 0.1861], ["Ga", 0.75, 0.0, 0.1861], ["Ga", 0.5, 0.75, 0.1861], ["Ga", 0.75, 0.5, 0.1861], ["P", 0.125, 0.125, 0.1396], ["P", 0.375, 0.375, 0.1396], ["P", 0.125, 0.625, 0.1396], ["P", 0.375, 0.875, 0.1396], ["P", 0.625, 0.125, 0.1396], ["P", 0.875, 0.375, 0.1396], ["P", 0.625, 0.625, 0.1396], ["P", 0.875, 0.875, 0.1396], ["Ga", 0.001, 0.0005, 0.0928], ["Ga", 0.2574, 0.2466, 0.0902], ["Ga", 0.0022, 0.4992, 0.0949], ["Ga", 0.248, 0.7572, 0.0924], ["Ga", 0.5004, 0.9991, 0.0891], ["Ga", 0.7566, 0.2456, 0.0923], ["Ga", 0.5012, 0.5014, 0.0918], ["Ga", 0.747, 0.7502, 0.0916], ["P", 0.126, 0.3797, 0.0461], ["P", 0.379, 0.1232, 0.0389], ["P", 0.1312, 0.8891, 0.0445], ["P", 0.3734, 0.6317, 0.0464], ["P", 0.6425, 0.3841, 0.0466], ["P", 0.8727, 0.113, 0.045], ["P", 0.6284, 0.872, 0.0402], ["P", 0.8814, 0.6242, 0.0484], ["Ga", 0.0002, 0.246, 0.0039], ["Ga", 0.2241, 0.0217, 0.9809], ["Ga", 0.997, 0.7615, 0.0039], ["Ga", 0.2203, 0.5328, 0.0011], ["Ga", 0.5347, 0.2438, 0.0025], ["Ga", 0.7581, 0.9822, 0.9843], ["Ga", 0.497, 0.7463, 0.9935], ["Ga", 0.7924, 0.4823, 0.9968], ["O", 0.0993, 0.4264, 0.8524], ["O", 0.2417, 0.8519, 0.6845], ["O", 0.8081, 0.9177, 0.729], ["O", 0.0327, 0.2067, 0.7823], ["O", 0.3682, 0.4863, 0.6435], ["O", 0.9829, 0.9006, 0.6503], ["Zr", 0.6254, 0.9187, 0.7058], ["O", 0.7027, 0.3147, 0.567], ["O", 0.3278, 0.0937, 0.9309], ["O", 0.8158, 0.2478, 0.8753], ["Zr", 0.2342, 0.0039, 0.54], ["O", 0.2641, 0.9588, 0.7699], ["O", 0.1122, 0.84, 0.5598], ["O", 0.7146, 0.6638, 0.5215], ["O", 0.5002, 0.3603, 0.9588], ["O", 0.1191, 0.9249, 0.8562], ["O", 0.0228, 0.6002, 0.6237], ["O", 0.437, 0.3484, 0.7206], ["O", 0.3607, 0.1196, 0.6638], ["Zr", 0.6782, 0.5373, 0.6771], ["O", 0.0571, 0.1082, 0.6976], ["O", 0.6474, 0.7026, 0.8569], ["O", 0.1222, 0.0873, 0.5988], ["O", 0.522, 0.4814, 0.5277], ["Zr", 0.4803, 0.7533, 0.8214], ["O", 0.5907, 0.1181, 0.8813], ["O", 0.6592, 0.0335, 0.6523], ["Zr", 0.9976, 0.5254, 0.9094], ["O", 0.8452, 0.5671, 0.6989], ["Zr", 0.2082, 0.0249, 0.6562], ["O", 0.1139, 0.6537, 0.8837], ["Zr", 0.3821, 0.7159, 0.6562], ["O", 0.8678, 0.4866, 0.859], ["O", 0.3288, 0.4406, 0.7989], ["Zr", 0.724, 0.1204, 0.8335], ["O", 0.1039, 0.6476, 0.9724], ["O", 0.5935, 0.4585, 0.8645], ["O", 0.4442, 0.9311, 0.8498], ["O", 0.6912, 0.947, 0.8109], ["O", 0.6495, 0.1422, 0.9704], ["Zr", 0.8363, 0.4465, 0.5589], ["O", 0.3189, 0.6937, 0.7852], ["O", 0.1014, 0.3951, 0.9389], ["O", 0.3191, 0.8964, 0.4949], ["O", 0.8453, 0.0868, 0.5904], ["O", 0.0487, 0.0317, 0.5174], ["Zr", 0.9481, 0.9441, 0.5715], ["O", 0.748, 0.5444, 0.6097], ["Zr", 0.1287, 0.0536, 0.8104], ["Zr", 0.7345, 0.1935, 0.6249], ["Zr", 0.1728, 0.4996, 0.6534], ["O", 0.2679, 0.6134, 0.7059], ["O", 0.0931, 0.6332, 0.7864], ["Zr", 0.5271, 0.2737, 0.5397], ["O", 0.9228, 0.4216, 0.7727], ["O", 0.3006, 0.1516, 0.8171], ["Zr", 0.475, 0.4886, 0.9163], ["O", 0.0214, 0.7152, 0.7123], ["Zr", 0.1804, 0.7797, 0.7454], ["O", 0.6474, 0.8978, 0.9347], ["Zr", 0.6727, 0.7266, 0.5831], ["Zr", 0.4884, 0.0009, 0.9129], ["Zr", 0.4999, 0.9981, 0.6056], ["Zr", 0.4342, 0.032, 0.786], ["Zr", 0.9049, 0.721, 0.6556], ["O", 0.7744, 0.2261, 0.7805], ["O", 0.8733, 0.8048, 0.8741], ["Ga", 0.3913, 0.2973, 0.8255], ["O", 0.0836, 0.1811, 0.8689], ["Zr", 0.1323, 0.2792, 0.581], ["O", 0.4018, 0.3333, 0.4837], ["Zr", 0.4153, 0.5254, 0.7432], ["Zr", 0.8499, 0.8629, 0.8028], ["Zr", 0.4161, 0.2981, 0.6499], ["Zr", 0.1993, 0.2533, 0.9118], ["Zr", 0.1053, 0.6569, 0.5625], ["O", 0.6078, 0.8927, 0.5696], ["O", 0.1194, 0.1596, 0.969], ["O", 0.4376, 0.0813, 0.5343], ["O", 0.8327, 0.5808, 0.944], ["O", 0.5435, 0.1843, 0.6051], ["O", 0.7126, 0.7419, 0.6597], ["O", 0.065, 0.418, 0.7002], ["O", 0.1816, 0.4651, 0.5776], ["O", 0.2587, 0.6363, 0.5201], ["O", 0.0286, 0.9143, 0.766], ["O", 0.5035, 0.8606, 0.7621], ["Ga", 0.9609, 0.9687, 0.7081], ["O", 0.3944, 0.8374, 0.9521], ["O", 0.3161, 0.9492, 0.6003], ["O", 0.21, 0.3054, 0.6426], ["O", 0.5173, 0.6233, 0.696], ["O", 0.3137, 0.5645, 0.9483], ["O", 0.6256, 0.1676, 0.4906], ["O", 0.8085, 0.2379, 0.6891], ["O", 0.3591, 0.6669, 0.8707], ["O", 0.8258, 0.675, 0.7879], ["O", 0.8808, 0.8361, 0.9636], ["O", 0.8439, 0.374, 0.4906], ["Zr", 0.9781, 0.9406, 0.9026], ["O", 0.5583, 0.08, 0.7332], ["Zr", 0.9676, 0.2806, 0.7233], ["O", 0.665, 0.4491, 0.7494], ["Zr", 0.9551, 0.3217, 0.8321], ["O", 0.8623, 0.0621, 0.9379], ["O", 0.388, 0.3381, 0.5798], ["O", 0.9027, 0.0252, 0.8386], ["O", 0.2108, 0.2028, 0.5235], ["O", 0.9781, 0.5537, 0.5245], ["Zr", 0.2153, 0.5704, 0.8305], ["Ga", 0.7809, 0.2129, 0.9361], ["Ga", 0.9477, 0.588, 0.7524], ["O", 0.9565, 0.3358, 0.5879], ["O", 0.8722, 0.8801, 0.5011], ["O", 0.4935, 0.6604, 0.5993], ["O", 0.489, 0.8696, 0.6602], ["O", 0.865, 0.7793, 0.5877], ["O", 0.5379, 0.6022, 0.789], ["O", 0.8672, 0.3343, 0.9702], ["Zr", 0.3732, 0.5297, 0.5705], ["O", 0.2511, 0.6637, 0.6115], ["O", 0.1391, 0.8943, 0.943], ["Zr", 0.6312, 0.2713, 0.7359], ["O", 0.5297, 0.2206, 0.8001], ["Zr", 0.7044, 0.5374, 0.818], ["Zr", 0.2448, 0.7356, 0.9263], ["Zr", 0.7321, 0.7364, 0.9188], ["O", 0.3481, 0.352, 0.8841], ["O", 0.5782, 0.6415, 0.9502], ["O", 0.6138, 0.3501, 0.6644]]}, "structure_after_r2scan": {"lattice_angstrom": [[10.9, 0.0, 0.0], [0.0, 10.9, 0.0], [0.0, 0.0, 29.282]], "sites_fractional": [["Ga", 0.9782, 0.9705, 0.4642], ["Ga", 0.2603, 0.2543, 0.4653], ["Ga", 0.9604, 0.4821, 0.4648], ["Ga", 0.2708, 0.7471, 0.4695], ["Ga", 0.505, 0.0349, 0.4755], ["Ga", 0.7494, 0.25, 0.4593], ["Ga", 0.488, 0.4727, 0.4646], ["Ga", 0.765, 0.7619, 0.4743], ["P", 0.1194, 0.3773, 0.4241], ["P", 0.3691, 0.1172, 0.4188], ["P", 0.1212, 0.8562, 0.4212], ["P", 0.3833, 0.6216, 0.4207], ["P", 0.6251, 0.3756, 0.4148], ["P", 0.8781, 0.119, 0.4191], ["P", 0.6211, 0.8814, 0.4295], ["P", 0.8659, 0.6298, 0.4195], ["Ga", 0.0017, 0.2493, 0.3733], ["Ga", 0.2438, 0.9905, 0.3739], ["Ga", 0.9968, 0.7449, 0.3719], ["Ga", 0.2481, 0.5005, 0.3742], ["Ga", 0.4947, 0.2457, 0.3722], ["Ga", 0.7445, 0.9964, 0.3747], ["Ga", 0.5057, 0.755, 0.3754], ["Ga", 0.7489, 0.5029, 0.3712], ["P", 0.125, 0.125, 0.3257], ["P", 0.375, 0.375, 0.3257], ["P", 0.125, 0.625, 0.3257], ["P", 0.375, 0.875, 0.3257], ["P", 0.625, 0.125, 0.3257], ["P", 0.875, 0.375, 0.3257], ["P", 0.625, 0.625, 0.3257], ["P", 0.875, 0.875, 0.3257], ["Ga", 0.0, 0.0, 0.2792], ["Ga", 0.25, 0.25, 0.2792], ["Ga", 0.0, 0.5, 0.2792], ["Ga", 0.25, 0.75, 0.2792], ["Ga", 0.5, 0.0, 0.2792], ["Ga", 0.75, 0.25, 0.2792], ["Ga", 0.5, 0.5, 0.2792], ["Ga", 0.75, 0.75, 0.2792], ["P", 0.125, 0.375, 0.2327], ["P", 0.375, 0.125, 0.2327], ["P", 0.125, 0.875, 0.2327], ["P", 0.375, 0.625, 0.2327], ["P", 0.625, 0.375, 0.2327], ["P", 0.875, 0.125, 0.2327], ["P", 0.625, 0.875, 0.2327], ["P", 0.875, 0.625, 0.2327], ["Ga", 0.0, 0.25, 0.1861], ["Ga", 0.25, 0.0, 0.1861], ["Ga", 0.0, 0.75, 0.1861], ["Ga", 0.25, 0.5, 0.1861], ["Ga", 0.5, 0.25, 0.1861], ["Ga", 0.75, 0.0, 0.1861], ["Ga", 0.5, 0.75, 0.1861], ["Ga", 0.75, 0.5, 0.1861], ["P", 0.125, 0.125, 0.1396], ["P", 0.375, 0.375, 0.1396], ["P", 0.125, 0.625, 0.1396], ["P", 0.375, 0.875, 0.1396], ["P", 0.625, 0.125, 0.1396], ["P", 0.875, 0.375, 0.1396], ["P", 0.625, 0.625, 0.1396], ["P", 0.875, 0.875, 0.1396], ["Ga", 0.0002, 0.0005, 0.0929], ["Ga", 0.2569, 0.246, 0.0904], ["Ga", 0.0019, 0.4991, 0.0948], ["Ga", 0.2479, 0.7565, 0.0922], ["Ga", 0.4991, 0.9989, 0.0891], ["Ga", 0.7555, 0.2458, 0.0924], ["Ga", 0.5008, 0.5011, 0.0919], ["Ga", 0.7467, 0.7499, 0.0916], ["P", 0.1241, 0.377, 0.0458], ["P", 0.3758, 0.1209, 0.0386], ["P", 0.1273, 0.8864, 0.044], ["P", 0.3711, 0.6287, 0.0459], ["P", 0.6396, 0.3823, 0.0463], ["P", 0.8693, 0.1108, 0.0451], ["P", 0.6244, 0.8689, 0.0396], ["P", 0.8784, 0.6215, 0.0481], ["Ga", 0.9969, 0.2439, 0.0041], ["Ga", 0.2171, 0.0163, 0.9809], ["Ga", 0.9929, 0.7575, 0.0028], ["Ga", 0.2175, 0.53, 0.0012], ["Ga", 0.5316, 0.2412, 0.0024], ["Ga", 0.7467, 0.9844, 0.9843], ["Ga", 0.4923, 0.7418, 0.9921], ["Ga", 0.7885, 0.4791, 0.9966], ["O", 0.0868, 0.4284, 0.8498], ["O", 0.2367, 0.8483, 0.6832], ["O", 0.802, 0.9128, 0.7271], ["O", 0.0216, 0.1995, 0.7807], ["O", 0.3633, 0.4835, 0.6421], ["O", 0.9782, 0.8959, 0.6488], ["Zr", 0.6181, 0.9159, 0.7056], ["O", 0.7016, 0.3113, 0.5668], ["O", 0.3201, 0.0865, 0.9304], ["O", 0.8127, 0.2423, 0.8757], ["Zr", 0.231, 1.0, 0.5389], ["O", 0.2558, 0.9556, 0.7687], ["O", 0.1084, 0.8368, 0.5585], ["O", 0.7114, 0.6607, 0.5204], ["O", 0.493, 0.3554, 0.9582], ["O", 0.1099, 0.9216, 0.8556], ["O", 0.0192, 0.5976, 0.6216], ["O", 0.4286, 0.3479, 0.7191], ["O", 0.3573, 0.1162, 0.6627], ["Zr", 0.6724, 0.5331, 0.6766], ["O", 0.0546, 0.1015, 0.6962], ["O", 0.6378, 0.6992, 0.8559], ["O", 0.1183, 0.0835, 0.5979], ["O", 0.5216, 0.4797, 0.5276], ["Zr", 0.4712, 0.7495, 0.8203], ["O", 0.5838, 0.1092, 0.8804], ["O", 0.653, 0.0307, 0.6522], ["Zr", 0.9887, 0.5206, 0.9076], ["O", 0.8412, 0.5605, 0.697], ["Zr", 0.205, 0.0213, 0.6553], ["O", 0.1047, 0.651, 0.8832], ["Zr", 0.3777, 0.7119, 0.6547], ["O", 0.8563, 0.4811, 0.857], ["O", 0.3154, 0.4377, 0.7975], ["Zr", 0.7217, 0.1112, 0.835], ["O", 0.1025, 0.6442, 0.9728], ["O", 0.5835, 0.4544, 0.8634], ["O", 0.4348, 0.9269, 0.8485], ["O", 0.6867, 0.9417, 0.8083], ["O", 0.6475, 0.141, 0.9704], ["Zr", 0.8338, 0.4437, 0.5585], ["O", 0.309, 0.691, 0.784], ["O", 0.092, 0.3902, 0.9368], ["O", 0.3172, 0.8931, 0.4945], ["O", 0.8414, 0.0827, 0.5908], ["O", 0.0455, 0.03, 0.517], ["Zr", 0.9438, 0.9412, 0.5706], ["O", 0.7426, 0.5406, 0.6089], ["Zr", 0.1198, 0.0495, 0.8097], ["Zr", 0.7309, 0.1897, 0.6254], ["Zr", 0.1684, 0.496, 0.6509], ["O", 0.2606, 0.6107, 0.7041], ["O", 0.0834, 0.6325, 0.7848], ["Zr", 0.5265, 0.2713, 0.539], ["O", 0.9214, 0.4153, 0.77], ["O", 0.2907, 0.1468, 0.8165], ["Zr", 0.4673, 0.4829, 0.9159], ["O", 0.0133, 0.7133, 0.7107], ["Zr", 0.1728, 0.7768, 0.7436], ["O", 0.6393, 0.8929, 0.9344], ["Zr", 0.6674, 0.7222, 0.5819], ["Zr", 0.4782, 0.993, 0.9116], ["Zr", 0.496, 0.9957, 0.6046], ["Zr", 0.4254, 0.0297, 0.785], ["Zr", 0.8993, 0.7161, 0.6538], ["O", 0.7609, 0.2233, 0.7832], ["O", 0.8645, 0.7972, 0.8722], ["Ga", 0.3772, 0.2949, 0.8244], ["O", 0.077, 0.182, 0.8669], ["Zr", 0.1275, 0.2738, 0.5797], ["O", 0.4006, 0.3327, 0.4836], ["Zr", 0.4038, 0.5229, 0.7421], ["Zr", 0.8444, 0.8568, 0.8012], ["Zr", 0.4124, 0.2947, 0.649], ["Zr", 0.1914, 0.2468, 0.9116], ["Zr", 0.1036, 0.6536, 0.5606], ["O", 0.6023, 0.8885, 0.5688], ["O", 0.1133, 0.1556, 0.9689], ["O", 0.4367, 0.0782, 0.5338], ["O", 0.8262, 0.5749, 0.943], ["O", 0.5411, 0.1817, 0.6042], ["O", 0.7073, 0.7346, 0.6586], ["O", 0.0633, 0.4144, 0.6975], ["O", 0.1787, 0.4606, 0.5756], ["O", 0.2569, 0.6327, 0.5186], ["O", 0.0206, 0.9105, 0.7647], ["O", 0.4955, 0.8576, 0.7615], ["Ga", 0.9548, 0.9639, 0.7063], ["O", 0.3883, 0.8319, 0.9509], ["O", 0.3127, 0.9468, 0.5992], ["O", 0.2075, 0.301, 0.6407], ["O", 0.5103, 0.6182, 0.6955], ["O", 0.308, 0.5593, 0.9474], ["O", 0.624, 0.1654, 0.4901], ["O", 0.8067, 0.2322, 0.6893], ["O", 0.3486, 0.664, 0.8695], ["O", 0.8171, 0.6703, 0.786], ["O", 0.877, 0.8261, 0.9612], ["O", 0.8422, 0.3718, 0.4905], ["Zr", 0.9693, 0.9309, 0.9026], ["O", 0.5522, 0.0768, 0.733], ["Zr", 0.9678, 0.2761, 0.7207], ["O", 0.6603, 0.4461, 0.7496], ["Zr", 0.9466, 0.3176, 0.8302], ["O", 0.8555, 0.055, 0.9376], ["O", 0.3879, 0.3362, 0.5792], ["O", 0.8952, 0.0179, 0.8391], ["O", 0.2096, 0.1988, 0.5228], ["O", 0.975, 0.5515, 0.5236], ["Zr", 0.2046, 0.5697, 0.8293], ["Ga", 0.78, 0.2095, 0.9363], ["Ga", 0.9396, 0.5833, 0.7509], ["O", 0.9539, 0.3339, 0.5882], ["O", 0.8696, 0.8789, 0.5003], ["O", 0.4889, 0.6569, 0.5983], ["O", 0.4843, 0.8659, 0.6594], ["O", 0.8577, 0.7776, 0.5868], ["O", 0.5261, 0.5971, 0.7882], ["O", 0.8628, 0.3303, 0.9709], ["Zr", 0.3701, 0.5262, 0.5691], ["O", 0.2475, 0.6602, 0.6098], ["O", 0.1318, 0.8885, 0.9423], ["Zr", 0.6225, 0.2685, 0.7375], ["O", 0.5129, 0.2197, 0.798], ["Zr", 0.6932, 0.5349, 0.8175], ["Zr", 0.2374, 0.7301, 0.9259], ["Zr", 0.7258, 0.7324, 0.9183], ["O", 0.338, 0.3473, 0.8834], ["O", 0.572, 0.6365, 0.9491], ["O", 0.6099, 0.3446, 0.6651]]}, "definitions": "The barrier for holes is the channel's valence edge less the insulator's, and that for electrons is the insulator's conduction edge less the channel's. By our own rule, the glass's valence edge passes over one filled level for every 20 anions, which in oxides usually puts it 0.2 to 0.7 eV under the highest, and with nitrogen can put it further. Its conduction edge passes over up to as many empty levels that are spread over fewer than ten atoms.", "run_times": ["r²SCAN and HSE06 on the channel's crystal in our DFT code (8 atoms): 15 s on 16 vCPUs (AMD EPYC).", "melt, quench and vibrations of the glass with PET-MAD, 6 runs (103 atoms): 2,707 to 3,228 s each on 4 vCPUs (AMD EPYC).", "r²SCAN relaxation of the glass in our DFT code, 6 runs (103 atoms): 132 to 308 s each on 16 vCPUs (AMD EPYC).", "levels of the glass in our DFT code, once with HSE06 and twice with dielectric-dependent PBE0, 6 runs (103 atoms): 269 to 403 s each on 16 vCPUs (AMD EPYC, Intel Xeon).", "melt and quench of the insulator on the channel with PET-MAD, 10 runs (218 atoms): 753 to 1,411 s each on 16 vCPUs (AMD EPYC, Intel Xeon).", "r²SCAN relaxation of the stack in our DFT code, 10 runs (218 atoms): 116 to 218 s each on 16 vCPUs (AMD EPYC)."]}